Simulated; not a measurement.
{"material": "amorphous SiO₂/largely crystalline HfO₂ with an oxide layer of 50% Pm and 50% Zr, at 3.6×10¹⁴ cations/cm²", "family": "thinner and thicker dipole layers between amorphous silica and largely crystalline hafnia", "design": {"dopant": "Pm", "codopant": "Zr", "share": 50, "cations": 4}, "added_cations_1e14_per_cm2": {"Pm": 1.81, "Zr": 1.81}, "method": "Learned potentials made this structure. NEP89 quenched the two films, and PET-MAD relaxed them, and then, with every mass set to 25 u, melted the middle of the stack at 5000 K, held it at 3200 K for 4.5 ps, cooled it to 1400 K in 9 ps and then to 100 K, and relaxed it. r²SCAN in our DFT code at 500 eV (PAW, Γ point, dipole correction) then relaxed it for up to 12 steps, towards 0.12 eV/Å. Atoms tagged 0 stayed where the potentials put them, and those tagged 2 moved as one body. The undoped stacks' and crystalline oxides' values were calculated beforehand in our DFT code, with the same PAW files. A threshold shift is the vacuum step of a blank, which is the same stack with a layer of HfO₂, less this stack's. The learned potential is poor for open 4f shells, so it melted La in place of Pm, and only the DFT relaxation tells the two apart. There Pm is trivalent, with its 4f electrons held in the core, so their levels are left out of the gap. The blank's layer has as many cations as this one. What HSE06 adds to the blank is taken from a blank with eight. No cell was tested for whether bonds still join the silica to the hafnia.", "check_against_measurements": "At this dose the method failed its check. With La, Al and Y, mean shifts from the blank were 0.165 V off, where predicting no shift gives 0.166, though the three came out in the measured order. From the stack with no layer, which wasn't the check's zero, they were 0.05 V off. The measured values were interpolated or scaled from other doses, and the other elements and quantities are unchecked at this one. No measured shift was compared for Pm. No measured shift was compared for Zr.", "limits": "There is no silicon channel, gate metal or fixed charge, and the layer was put at the interface by hand. The potentials have no explicit long-range electrostatics. PET-MAD's energies favour large dipoles more than r²SCAN's do, so it probably exaggerates differences between layers. The slab's free faces can set its gap. The melt's height is fixed by an assumed volume for each oxide, which the added thickness mostly repeats.", "note": "This is one small glass. Its step scatters from glass to glass by 0.6 to 1.2 V, depending on the layer, so only the mean of many is a prediction. A state's shares are as our DFT code divides it among the atoms, and another division would give other shares.", "caution": "Some of these results are doubtful; see the notes after them.", "zero_of_the_shifts": "The blank only adds HfO₂ to HfO₂, which should shift nothing, yet its vacuum step lies 0.21 ± 0.05 V from that of the stack with no layer, for an unknown cause. So the zero of these shifts is unsure by about that much, and those from the blank were mostly more negative than the measured ones.", "threshold_shift_of_all_cells_V": {"mean": -0.258, "standard_error": 0.069, "cells": 127, "mean_from_the_stack_with_no_layer": -0.045}, "r2SCAN": {"vacuum_step_hafnia_less_silica_eV": -1.577, "slab_gap_eV": 3.885, "highest_filled_state_shares": {"O": 0.95, "Si": 0.02, "Hf": 0.01, "Zr": 0.01, "Pm": 0.01}, "lowest_empty_state_shares": {"O": 0.4, "Si": 0.0, "Hf": 0.6, "Zr": 0.0, "Pm": 0.0}, "threshold_shift_V": 0.517, "largest_force_left_eV_per_angstrom": 0.104, "dopants": {"Pm": {"effective_coordination_number": 3.67, "oxygen_bond_angstrom": 2.267, "share_of_its_oxygens_on_Si": 1.0, "share_of_its_oxygens_on_Hf": 0.11}, "Zr": {"effective_coordination_number": 5.15, "oxygen_bond_angstrom": 2.076, "share_of_its_oxygens_on_Si": 0.7, "share_of_its_oxygens_on_Hf": 0.4}}, "Si_O_Si_bridges": 37, "oxygens_on_one_Si": 21, "O_O_bonds": 0}, "structure_from_the_learned_potentials": {"cell_angstrom": [10.5, 10.5, 28.0], "elements": "O O Si O O O O Si Si O O Si O O O Si O O Si Si Si O O Si O O O Si O O Si Si O O O O O Si Si O O O Si Si O O Si O O Si O O O O O O O O O Si O Si Si O O O O Si Si O O Si Hf O O O Hf Hf O O O Hf O Hf O Hf Hf O O Hf Hf O O O O Hf O O O O Hf Hf O Hf Hf O O O O O O O O O Hf Hf Hf Hf O O O O O Hf O O Hf O O O O Hf O O O Hf Hf O O O Hf O O O O Zr O O Pm O O Zr O O Pm", "tags": "10001011101011000110110111110011001110110101000100010101111001010000100011221212111121222222212221121212211211221112122212211111111212221122122111111111111", "positions_angstrom": [[9.628, 1.568, 11.262], [0.514, 7.755, 8.081], [7.578, 5.099, 6.12], [5.448, 2.96, 7.474], [0.354, 9.846, 10.621], [6.96, 9.418, 5.903], [3.575, 0.913, 16.705], [9.541, 2.854, 12.268], [2.593, 0.574, 9.489], [1.35, 4.02, 5.535], [1.307, 10.102, 13.08], [0.034, 3.964, 6.52], [1.265, 1.506, 9.553], [9.523, 6.295, 12.791], [3.249, 5.728, 5.766], [6.077, 6.374, 8.374], [7.47, 6.648, 5.546], [9.296, 0.399, 14.571], [10.367, 0.813, 10.078], [3.808, 7.034, 6.53], [4.191, 2.17, 15.798], [5.815, 2.128, 15.619], [5.039, 7.69, 5.701], [3.986, 8.989, 15.2], [10.017, 6.278, 9.989], [7.297, 9.142, 15.451], [6.249, 1.415, 10.769], [4.052, 6.027, 15.286], [6.71, 7.757, 7.807], [0.316, 5.029, 7.711], [6.191, 0.203, 9.794], [1.651, 9.595, 11.616], [4.504, 6.445, 7.904], [2.979, 3.756, 7.607], [8.212, 2.764, 13.138], [2.891, 0.022, 10.992], [9.519, 4.137, 11.261], [4.164, 3.02, 8.431], [10.152, 5.598, 11.484], [7.743, 9.277, 12.953], [4.05, 3.232, 5.283], [2.045, 6.21, 9.414], [5.555, 2.891, 5.868], [8.471, 9.517, 14.375], [9.461, 0.794, 8.714], [3.743, 1.508, 8.839], [9.966, 0.881, 7.184], [5.802, 9.296, 10.345], [0.534, 10.145, 6.872], [2.902, 4.169, 6.016], [2.411, 9.718, 8.611], [6.072, 6.055, 9.955], [6.595, 4.036, 5.355], [4.347, 7.466, 14.535], [0.008, 2.388, 6.908], [3.616, 2.414, 14.308], [5.712, 4.399, 12.041], [3.88, 6.107, 11.28], [2.144, 8.045, 11.474], [0.559, 6.25, 8.722], [9.084, 4.483, 5.954], [5.039, 5.045, 10.768], [1.488, 8.949, 7.525], [4.455, 3.906, 9.753], [8.576, 0.774, 6.374], [6.12, 1.372, 5.692], [6.996, 5.216, 7.655], [7.029, 0.372, 6.629], [2.34, 6.498, 10.993], [2.605, 8.134, 6.64], [6.599, 0.377, 8.253], [6.583, 7.89, 6.182], [1.706, 1.898, 17.457], [10.419, 7.128, 16.935], [6.492, 5.502, 22.709], [1.573, 0.254, 20.903], [4.251, 4.013, 18.604], [2.684, 9.001, 21.185], [3.167, 1.96, 19.029], [9.35, 3.753, 20.705], [3.468, 3.373, 16.758], [1.35, 5.723, 17.271], [4.7, 8.904, 16.74], [9.678, 3.747, 18.646], [4.05, 2.005, 22.673], [4.198, 0.006, 18.541], [0.097, 0.251, 22.29], [4.103, 0.255, 20.709], [9.298, 2.004, 22.664], [2.687, 2.004, 21.194], [7.934, 5.502, 21.181], [9.297, 5.507, 22.66], [6.493, 8.997, 22.71], [8.146, 5.825, 15.493], [1.241, 2.002, 22.717], [5.348, 0.249, 22.294], [4.1, 3.751, 20.71], [8.55, 9.055, 18.965], [0.462, 3.048, 13.072], [6.819, 3.75, 20.902], [4.176, 7.403, 18.486], [5.347, 7.249, 22.287], [0.119, 5.59, 18.909], [5.348, 3.75, 22.295], [7.936, 2.001, 21.187], [7.448, 7.276, 17.52], [0.644, 0.11, 17.286], [1.57, 3.752, 20.904], [5.344, 5.769, 18.474], [3.198, 6.52, 16.663], [9.347, 7.251, 20.698], [6.82, 0.251, 20.9], [0.759, 5.218, 15.29], [5.998, 0.61, 18.009], [7.198, 2.04, 17.158], [0.095, 3.752, 22.293], [9.749, 6.504, 14.779], [2.684, 5.504, 21.187], [1.24, 5.505, 22.711], [9.352, 0.256, 20.702], [2.404, 9.195, 15.397], [4.098, 7.25, 20.703], [6.492, 1.998, 22.714], [6.909, 9.254, 17.397], [8.273, 2.02, 19.054], [0.304, 2.002, 18.978], [9.614, 0.381, 18.613], [6.024, 3.454, 17.988], [2.83, 5.545, 18.979], [3.194, 5.082, 14.337], [8.135, 5.354, 19.007], [0.095, 7.252, 22.285], [5.529, 8.829, 18.984], [1.567, 7.252, 20.893], [4.05, 9.0, 22.66], [7.934, 9.001, 21.179], [6.963, 5.3, 17.068], [9.807, 8.533, 14.676], [6.818, 7.251, 20.892], [1.242, 8.999, 22.71], [9.194, 7.078, 18.566], [9.299, 9.003, 22.655], [4.048, 5.505, 22.665], [8.44, 3.663, 17.003], [5.436, 5.373, 15.774], [1.806, 3.575, 14.378], [2.885, 8.975, 19.02], [1.289, 5.557, 11.799], [6.05, 2.386, 12.946], [0.898, 3.766, 17.402], [1.272, 1.859, 15.44], [0.736, 10.335, 14.984], [4.735, 9.872, 14.064], [8.331, 0.338, 17.103], [5.753, 8.446, 12.567]]}, "structure_after_r2SCAN": {"cell_angstrom": [10.5, 10.5, 28.0], "elements": "O O Si O O O O Si Si O O Si O O O Si O O Si Si Si O O Si O O O Si O O Si Si O O O O O Si Si O O O Si Si O O Si O O Si O O O O O O O O O Si O Si Si O O O O Si Si O O Si Hf O O O Hf Hf O O O Hf O Hf O Hf Hf O O Hf Hf O O O O Hf O O O O Hf Hf O Hf Hf O O O O O O O O O Hf Hf Hf Hf O O O O O Hf O O Hf O O O O Hf O O O Hf Hf O O O Hf O O O O Zr O O Pm O O Zr O O Pm", "tags": "10001011101011000110110111110011001110110101000100010101111001010000100011221212111121222222212221121212211211221112122212211111111212221122122111111111111", "positions_angstrom": [[9.53, 1.302, 11.26], [0.514, 7.755, 8.081], [7.578, 5.099, 6.12], [5.448, 2.96, 7.474], [0.394, 9.716, 10.489], [6.96, 9.418, 5.903], [3.598, 0.266, 16.319], [9.517, 2.663, 12.146], [2.597, 0.57, 9.487], [1.35, 4.02, 5.535], [1.291, 9.928, 12.947], [0.034, 3.964, 6.52], [1.252, 1.476, 9.609], [9.499, 5.921, 12.67], [3.249, 5.728, 5.766], [6.077, 6.374, 8.374], [7.47, 6.648, 5.546], [9.211, -0.086, 14.293], [10.367, 0.702, 10.056], [3.808, 7.034, 6.53], [4.231, 1.502, 15.411], [5.861, 1.514, 15.236], [5.039, 7.69, 5.701], [3.889, 8.393, 14.907], [10.011, 6.199, 9.96], [7.208, 8.592, 15.089], [6.214, 1.385, 10.766], [4.15, 5.452, 14.922], [6.71, 7.757, 7.807], [0.316, 5.029, 7.711], [6.169, 0.174, 9.785], [1.683, 9.478, 11.492], [4.504, 6.445, 7.904], [2.979, 3.756, 7.607], [8.211, 2.706, 13.049], [2.905, -0.038, 10.96], [9.63, 3.874, 11.036], [4.164, 3.02, 8.431], [10.193, 5.352, 11.352], [7.74, 8.785, 12.616], [4.05, 3.232, 5.283], [2.064, 6.175, 9.351], [5.555, 2.891, 5.868], [8.412, 9.022, 14.052], [9.461, 0.794, 8.714], [3.743, 1.508, 8.839], [9.966, 0.881, 7.184], [5.71, 9.273, 10.288], [0.534, 10.145, 6.872], [2.902, 4.169, 6.016], [2.411, 9.718, 8.611], [6.093, 6.061, 9.959], [6.595, 4.036, 5.355], [4.383, 6.919, 14.215], [0.008, 2.388, 6.908], [3.675, 1.858, 13.943], [5.756, 4.417, 12.029], [3.916, 6.086, 11.237], [2.167, 7.936, 11.4], [0.559, 6.25, 8.722], [9.084, 4.483, 5.954], [5.074, 5.02, 10.75], [1.488, 8.949, 7.525], [4.473, 3.89, 9.755], [8.576, 0.774, 6.374], [6.12, 1.372, 5.692], [6.996, 5.216, 7.655], [7.029, 0.372, 6.629], [2.358, 6.399, 10.931], [2.605, 8.134, 6.64], [6.599, 0.377, 8.253], [6.583, 7.89, 6.182], [1.762, 1.304, 17.142], [10.539, 6.635, 16.697], [6.553, 4.834, 22.351], [1.634, -0.414, 20.545], [4.317, 3.349, 18.247], [2.745, 8.333, 20.827], [3.235, 1.305, 18.675], [9.411, 3.084, 20.347], [3.535, 2.721, 16.394], [1.437, 5.156, 17.001], [4.642, 8.296, 16.439], [9.728, 3.113, 18.283], [4.11, 1.336, 22.316], [4.232, -0.661, 18.159], [0.158, -0.418, 21.932], [4.164, -0.413, 20.351], [9.359, 1.336, 22.307], [2.748, 1.336, 20.836], [7.995, 4.833, 20.824], [9.358, 4.838, 22.303], [6.554, 8.329, 22.352], [8.348, 5.218, 15.344], [1.302, 1.334, 22.359], [5.409, -0.42, 21.936], [4.161, 3.083, 20.352], [8.591, 8.409, 18.639], [0.461, 2.778, 12.907], [6.88, 3.081, 20.544], [4.251, 6.756, 18.144], [5.408, 6.581, 21.93], [0.135, 4.96, 18.57], [5.409, 3.082, 21.937], [7.996, 1.333, 20.829], [7.442, 6.651, 17.209], [0.711, -0.493, 16.99], [1.631, 3.084, 20.546], [5.396, 5.101, 18.126], [3.315, 5.865, 16.334], [9.408, 6.582, 20.34], [6.881, -0.418, 20.542], [0.894, 4.745, 15.051], [6.021, -0.026, 17.624], [7.26, 1.371, 16.77], [0.156, 3.084, 21.935], [9.867, 6.032, 14.608], [2.745, 4.835, 20.83], [1.3, 4.836, 22.353], [9.412, -0.413, 20.345], [2.294, 8.499, 15.077], [4.159, 6.581, 20.346], [6.553, 1.33, 22.356], [6.944, 8.618, 17.052], [8.309, 1.355, 18.692], [0.339, 1.385, 18.636], [9.656, -0.259, 18.284], [6.076, 2.79, 17.61], [2.891, 4.888, 18.64], [3.29, 4.503, 13.979], [8.176, 4.689, 18.648], [0.156, 6.583, 21.927], [5.575, 8.2, 18.638], [1.628, 6.584, 20.535], [4.111, 8.332, 22.302], [7.995, 8.332, 20.822], [7.019, 4.646, 16.745], [9.751, 8.065, 14.459], [6.879, 6.583, 20.534], [1.302, 8.33, 22.352], [9.216, 6.448, 18.222], [9.36, 8.334, 22.297], [4.109, 4.836, 22.307], [8.501, 2.971, 16.648], [5.549, 4.78, 15.376], [1.872, 3.044, 14.18], [2.928, 8.295, 18.682], [1.323, 5.407, 11.688], [6.066, 2.393, 12.823], [0.995, 3.182, 17.086], [1.296, 1.3, 15.167], [0.644, 9.785, 14.787], [4.59, 9.37, 13.832], [8.388, -0.342, 16.772], [5.678, 8.153, 12.317]]}, "notes_on_the_results": {"known_limit": "Where our DFT code holds a lanthanide's 4f shell in the core, it uses pslibrary's PAW files with an added f projector. That projector was set by agreement with VASP, so a repeat in VASP isn't wholly independent. "}, "run_times": ["melt and quench of 2 cells with the learned potential PET-MAD, 64 runs (155 atoms): 2,363 to 4,359 s each on 4 vCPUs (AMD EPYC, Intel Xeon).", "r²SCAN relaxation in our DFT code, 127 runs (155 atoms): 109 to 729 s each on 16 vCPUs (AMD EPYC, Intel Xeon).", "HSE06 single point in our DFT code, 4 runs (155 atoms): 402 to 594 s each on 16 vCPUs (AMD EPYC)."]}